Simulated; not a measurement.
{"formula": "YPt5Al2", "space_group": "I4/mmm", "property": "surface energy and work function", "of": {"face": "(1 0 1)", "termination": "half a plane of Y, with Pt at 0.57 Å beneath it as cut"}, "method": {"name": "r²SCAN on a slab", "program": "dft", "known_error": "In our r²SCAN tests, work functions were 0.2 eV too low on average and up to 0.7 (37 faces of 16 crystals), and five elements' mean surface energies within 21% of measurement; compounds' are untested."}, "notes": ["The surface stress is rough: in our test on one face of a metal, it went from 0.8 to 1.9 N/m with the mesh and the thickness.", "The cut leaves half of one plane on each side, and a face that ends in a whole plane can have very different values.", "The cut breaks 18.8 Pt–Pt (2.89 to 2.99 Å), 18.8 Y–Pt (2.89 to 2.99 Å), 12.5 Pt–Al (2.57 to 2.61 Å) and 6.3 Al–Al (2.89 Å) bonds per nm², for the two new faces together.", "The slab is bare and stoichiometric. A learned potential (PET-OMat) chose its cut and starting positions, from which r²SCAN relaxed it. A reconstruction may have been missed, and no other thickness was tried.", "The values leave out spin–orbit coupling."], "structure": {"cell": {"a": 4.092, "c": 15.086}, "sites": [["Y", "2a", 0, 0, 0], ["Pt", "2b", 0, 0, 0.5], ["Pt", "8g", 0, 0.5, 0.1443], ["Al", "4e", 0, 0, 0.2522]], "relaxed_in": "r²SCAN", "starting_structure": "a calculated one from the Materials Cloud three-dimensional crystals database, as copied in the data set Massive Atomic Diversity", "slab": {"atoms": 48, "thickness_A": 11.8, "surface_cell": {"a": 8.08, "b": 8.18, "gamma": 75.3}}}, "values": {"surface_energy_J_per_m2": 1.89, "work_function_eV": 3.75, "tensile_surface_stress_averaged_over_directions_N_per_m": 3.6, "outer_atoms_move_out_from_slab_middle_A": {"Y": -0.19}}, "ground_state": {"method": "r²SCAN", "program": "dft", "energy_above_hull_meV_per_atom": 0, "magnetic_order": "none"}, "notes_on_the_results": {"notes": ["Another cut of this face gives 1.89 J/m², as the mean of its two sides.", "Another cut of this face gives 1.83 J/m²."]}, "run_times": {"this_property": ["The learned potential PET-OMat, first guess at the structure, which DFT may not use (8 atoms): 9 s on 4 vCPUs (Intel Xeon).", "The learned potential PET-OMat, screening and relaxations of candidate slabs, 4 runs (at most 112 atoms): from 30 s (1 face) to 4.0 min (14 faces) on 16 vCPUs (AMD EPYC), summing to 5.9 min.", "r²SCAN relaxation in a fixed cell, 7 runs (cell with vacuum): from 16 s (16 atoms, 81 k-points, 4 steps) to 1.9 min (32 atoms, 36 k-points, 4 steps) on 16 vCPUs (AMD EPYC), summing to 9.7 min.", "r²SCAN single point, 4 runs: from 38 s (16 atoms, 196 k-points, cell with vacuum) to 2.0 min (8 atoms, 1,764 k-points) on 4 vCPUs (AMD EPYC), summing to 5.3 min.", "r²SCAN single point, 8 runs: from 49 s (16 atoms, 833 k-points) to 2.3 min (64 atoms, 42 k-points, cell with vacuum) on 16 vCPUs (AMD EPYC), summing to 13 min.", "Together these used 8.1 vCPU-hours.", "These runs were for 7 cuts of its faces together."]}}